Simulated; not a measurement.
{"material": "amorphous Nb₂O₅ on monolayer MoSe₂", "family": "amorphous insulators on monolayer channels", "design": {"channel": "MoSe2", "host": "Nb", "guest": null, "share": 0.2, "nitrogen": 0}, "what": "one periodic stack of amorphous Nb₂O₅ and monolayer MoSe₂, with two interfaces", "formula": "Mo12Nb34H8O89Se24", "method": "A stack is periodic, with one perfect trigonal prismatic sheet of 12 formula units between the two faces of a film of the insulator. The film was melted and quenched alone by the learned potential PET-MAD, with every mass set to 25 u, and four hydrogens on each face, which extra anions balance (two H₂O in an oxide). Restraints kept it within 21 Å, the anions apart, and each hydrogen on an anion near its face. That potential, with D3's dispersion, laid the sheet on the film and set the stack's height. Then r²SCAN+rVV10 relaxed its atoms for up to about eight steps at Γ, and r²SCAN at one other k-point lined up the sheet and the film's middle by the potentials at their atoms. The insulator's edges are medians over 6 cells of the glass alone, which PET-MAD quenched and r²SCAN relaxed. They are from PBE0 with 1/ε∞ of exact exchange, in one snapshot of PET-MAD's zero-point and 300 K vibrations. The sheet is cut from the 2H crystal, as r²SCAN+rVV10 relaxes that. Its edges are the free sheet's in HSE06, each moved as spin–orbit coupling moves r²SCAN's. The code is our DFT code, but for the crystal, the spin–orbit shifts and the glass's ε∞, which are VASP's.", "check_against_measurements": {"summary": "This method failed its check, against 20 barriers for holes by photoemission on MoS₂ and WS₂ of one or more layers. A change of insulator was 1.31 eV off (root mean square), where 0.5 was allowed and predicting no change gives 1.28. The values were 1.0 eV off, and the worst, one each of TiO₂ and ZnO, 2.5 eV. Three changes of channel on silica were 0.95 eV off, against 0.57. Six conduction edges by internal photoemission were from 0.4 eV too low to 1.4 eV too high. These figures are from before hydrogen was tethered to the anions in the melt. The channel's gap, which the barrier for electrons subtracts, is unchecked, as are the density, the permittivity and the bonds.", "properties": {}}, "caveats": ["The barriers rest on the dipoles of the film's faces, which the potential and the assumed amount of hydrogen set, and the standard errors leave that out. The potential feels no long-range field, and nothing keeps a film unpolarised. So a stack's barriers are for the film's middle, between faces whose own can differ by 2 eV. An insulator that is grown on a sheet may meet it quite differently, and its screening of the sheet's gap isn't included.", "A stack has a gap if r²SCAN gives it over 0.3 eV at its one k-point. The others are averaged in, and the mean is unsound if they are the majority.", "By our own rule, a cell is partly crystallised if its cations' strongest Bragg peak is over half a perfect crystal's. Glassy ones have 0.15 to 0.4 of it, and some lie between.", "The hybrid's gaps of these glasses can miss those of real films by about 2 eV either way. Silica's is 9.9 eV against a measured 8.9 (Afanas'ev and Stesmans, 2000).", "The quick quench leaves defects in some films, such as molecules of water, or silicon with under four anions."], "this_stack": {"electron_barrier_ev": 0.498, "hole_barrier_ev": 2.972, "r2scan_gap_at_one_k_point_ev": 1.54}, "mean_of_all_stacks": {"electron_barrier_ev": -0.175, "hole_barrier_ev": 3.644, "percent_with_a_gap": 100.0}, "partly_crystallised": false, "strongest_bragg_peak_of_the_cations": 0.187, "closest_pair_across_without_hydrogen": {"atoms": "Se–O", "angstrom": 2.92}, "hydrogens_on_no_anion": 0, "oxygens_with_two_or_more_hydrogens": 1, "quench_ps": 15.0, "structure_from_learned_potential": {"lattice_angstrom": [[11.46, 0.0, 0.0], [-5.73, 9.924, 0.0], [0.0, 0.0, 27.103]], "sites_fractional": [["Mo", 0.1711, 0.6748, 0.0645], ["Se", 0.8382, 0.3416, 0.0028], ["Se", 0.8366, 0.3412, 0.1249], ["Mo", 0.3371, 0.0073, 0.0636], ["Se", 0.0047, 0.6775, 0.004], ["Se", 0.0037, 0.6747, 0.1253], ["Mo", 0.1714, 0.1751, 0.0642], ["Se", 0.8379, 0.8419, 0.0032], ["Se", 0.8366, 0.8417, 0.1254], ["Mo", 0.3381, 0.5071, 0.0646], ["Se", 0.0041, 0.1747, 0.0032], ["Se", 0.0042, 0.1745, 0.125], ["Mo", 0.5043, 0.8412, 0.0641], ["Se", 0.172, 0.5079, 0.0041], ["Se", 0.1706, 0.5075, 0.1254], ["Mo", 0.5036, 0.3406, 0.0637], ["Se", 0.1702, 0.0082, 0.003], ["Se", 0.1721, 0.009, 0.1252], ["Mo", 0.6711, 0.6754, 0.0641], ["Se", 0.3372, 0.3413, 0.0028], ["Se", 0.3384, 0.3407, 0.1253], ["Mo", 0.8369, 0.0079, 0.0642], ["Se", 0.5037, 0.6739, 0.0033], ["Se", 0.5044, 0.6749, 0.1252], ["Mo", 0.6709, 0.1741, 0.0636], ["Se", 0.3369, 0.8401, 0.003], ["Se", 0.3378, 0.8419, 0.1252], ["Mo", 0.8379, 0.508, 0.0638], ["Se", 0.5038, 0.1743, 0.0025], ["Se", 0.5037, 0.1732, 0.1239], ["Mo", 0.004, 0.8429, 0.0647], ["Se", 0.6709, 0.5081, 0.0028], ["Se", 0.6714, 0.5084, 0.1242], ["Mo", 0.0038, 0.341, 0.0643], ["Se", 0.6707, 0.0071, 0.0028], ["Se", 0.6703, 0.0083, 0.1251], ["Nb", 0.6933, 0.4323, 0.7878], ["O", 0.3468, 0.0064, 0.6614], ["O", 0.1984, 0.074, 0.7451], ["Nb", 0.5177, 0.1412, 0.6874], ["Nb", 0.9846, 0.4183, 0.7534], ["O", 0.2419, 0.7227, 0.3559], ["Nb", 0.0553, 0.6035, 0.5923], ["Nb", 0.5842, 0.0617, 0.4259], ["O", 0.8676, 0.8584, 0.3916], ["O", 0.775, 0.9463, 0.5157], ["Nb", 0.7458, 0.2528, 0.5712], ["O", 0.065, 0.5483, 0.8103], ["Nb", 0.3733, 0.1684, 0.7988], ["O", 0.664, 0.78, 0.583], ["O", 0.4404, 0.0859, 0.4457], ["O", 0.0267, 0.172, 0.3345], ["Nb", 0.858, 0.8514, 0.5502], ["O", 0.2576, 0.7691, 0.4916], ["O", 0.2848, 0.4093, 0.7159], ["O", 0.9504, 0.2705, 0.2384], ["O", 0.0408, 0.5226, 0.3023], ["O", 0.4651, 0.0813, 0.2829], ["O", 0.9236, 0.0062, 0.5988], ["O", 0.657, 0.5755, 0.3991], ["O", 0.5663, 0.4822, 0.6241], ["O", 0.2644, 0.024, 0.8361], ["O", 0.8823, 0.5359, 0.7469], ["O", 0.918, 0.8169, 0.7601], ["O", 0.098, 0.1602, 0.6818], ["O", 0.6506, 0.2637, 0.6373], ["O", 0.3539, 0.2722, 0.293], ["O", 0.9912, 0.6137, 0.6597], ["O", 0.7726, 0.6101, 0.6823], ["O", 0.558, 0.33, 0.3491], ["O", 0.5877, 0.0235, 0.6909], ["Nb", 0.4439, 0.2126, 0.4939], ["O", 0.4205, 0.3038, 0.5537], ["O", 0.8113, 0.3105, 0.7949], ["O", 0.3728, 0.731, 0.7025], ["O", 0.8815, 0.3535, 0.6944], ["O", 0.5107, 0.3233, 0.2171], ["O", 0.1401, 0.5196, 0.7186], ["O", 0.6833, 0.8122, 0.6817], ["O", 0.6379, 0.5438, 0.78], ["O", 0.4595, 0.72, 0.5235], ["O", 0.189, 0.5725, 0.6222], ["O", 0.0362, 0.0931, 0.4275], ["O", 0.2038, 0.399, 0.3052], ["Nb", 0.9349, 0.1765, 0.3999], ["O", 0.4522, 0.1041, 0.7527], ["O", 0.6427, 0.3382, 0.7204], ["O", 0.8639, 0.3191, 0.5163], ["O", 0.802, 0.4831, 0.4598], ["O", 0.8516, 0.4476, 0.6], ["O", 0.122, 0.528, 0.5314], ["O", 0.49, 0.8591, 0.6065], ["O", 0.0505, 0.8794, 0.667], ["Nb", 0.5338, 0.8397, 0.6687], ["Nb", 0.6881, 0.4192, 0.3997], ["O", 0.0389, 0.7861, 0.3568], ["Nb", 0.4189, 0.745, 0.3745], ["O", 0.4573, 0.679, 0.3249], ["O", 0.844, 0.5101, 0.3614], ["Nb", 0.7147, 0.7391, 0.4276], ["Nb", 0.0716, 0.9231, 0.8029], ["O", 0.8052, 0.5121, 0.8498], ["O", 0.1932, 0.0717, 0.3575], ["O", 0.7763, 0.7333, 0.4907], ["Nb", 0.9533, 0.491, 0.4846], ["O", 0.2668, 0.1771, 0.4764], ["Nb", 0.0257, 0.35, 0.2997], ["O", 0.13, 0.8, 0.7525], ["O", 0.9793, 0.6299, 0.5276], ["O", 0.0306, 0.3121, 0.4461], ["O", 0.3307, 0.0245, 0.5347], ["Nb", 0.1682, 0.2469, 0.745], ["O", 0.9073, 0.2927, 0.3542], ["Nb", 0.0452, 0.1876, 0.6045], ["Nb", 0.0529, 0.6309, 0.3597], ["O", 0.0355, 0.5431, 0.9135], ["Nb", 0.5191, 0.2649, 0.2834], ["Nb", 0.2047, 0.0487, 0.6667], ["O", 0.0863, 0.2137, 0.5355], ["O", 0.5393, 0.3534, 0.4538], ["O", 0.5667, 0.976, 0.489], ["O", 0.0274, 0.0411, 0.8214], ["O", 0.83, 0.7159, 0.597], ["O", 0.0511, 0.5638, 0.4241], ["O", 0.0339, 0.7857, 0.8542], ["O", 0.3958, 0.2398, 0.6739], ["Nb", 0.2954, 0.6205, 0.4945], ["Nb", 0.2265, 0.2545, 0.3403], ["O", 0.9416, 0.2614, 0.6091], ["Nb", 0.1848, 0.8719, 0.5197], ["O", 0.2919, 0.4428, 0.4962], ["O", 0.581, 0.7806, 0.4189], ["O", 0.6044, 0.2341, 0.5346], ["Nb", 0.3884, 0.3346, 0.616], ["Nb", 0.6095, 0.9028, 0.5437], ["O", 0.1603, 0.786, 0.5865], ["O", 0.2709, 0.331, 0.3998], ["O", 0.2978, 0.2839, 0.7973], ["Nb", 0.7931, 0.4443, 0.6704], ["O", 0.7115, 0.3602, 0.2728], ["O", 0.2117, 0.1283, 0.6072], ["Nb", 0.2873, 0.5498, 0.6718], ["O", 0.2508, 0.3781, 0.6201], ["O", 0.1293, 0.8933, 0.4498], ["O", 0.5436, 0.2887, 0.8254], ["O", 0.6851, 0.2451, 0.4109], ["O", 0.0985, 0.3484, 0.8869], ["Nb", 0.1749, 0.2728, 0.4744], ["O", 0.4678, 0.6277, 0.6476], ["O", 0.0369, 0.2834, 0.7698], ["O", 0.6936, 0.0737, 0.5801], ["O", 0.5034, 0.947, 0.3719], ["Nb", 0.9825, 0.7338, 0.715], ["Nb", 0.0628, 0.9395, 0.3975], ["O", 0.3195, 0.616, 0.4272], ["Nb", 0.9873, 0.6036, 0.8564], ["Nb", 0.6741, 0.6712, 0.6382], ["O", 0.0349, 0.9055, 0.5344], ["O", 0.7629, 0.0613, 0.4177], ["H", 0.4666, 0.0252, 0.3095], ["H", 0.5972, 0.3753, 0.2014], ["H", 0.9827, 0.2488, 0.2089], ["H", 0.7746, 0.4183, 0.2979], ["H", 0.0437, 0.2516, 0.883], ["H", 0.7705, 0.217, 0.8036], ["H", 0.1462, 0.3773, 0.8561], ["H", 0.0532, 0.468, 0.9082]]}, "structure_after_r2scan": {"lattice_angstrom": [[11.46, 0.0, 0.0], [-5.73, 9.924, 0.0], [0.0, 0.0, 27.103]], "sites_fractional": [["Mo", 0.1819, 0.6728, 0.0628], ["Se", 0.8493, 0.3399, 0.0009], ["Se", 0.8479, 0.3389, 0.1238], ["Mo", 0.3483, 0.005, 0.0622], ["Se", 0.0153, 0.6761, 0.0025], ["Se", 0.0152, 0.6727, 0.1243], ["Mo", 0.1826, 0.1729, 0.0626], ["Se", 0.849, 0.8395, 0.0014], ["Se", 0.8473, 0.8395, 0.1244], ["Mo", 0.3487, 0.5054, 0.0626], ["Se", 0.0152, 0.1726, 0.0014], ["Se", 0.015, 0.1728, 0.1236], ["Mo", 0.5148, 0.8388, 0.0624], ["Se", 0.1827, 0.5064, 0.0018], ["Se", 0.182, 0.5057, 0.1241], ["Mo", 0.5147, 0.3382, 0.0621], ["Se", 0.1811, 0.0055, 0.0014], ["Se", 0.1836, 0.0072, 0.1242], ["Mo", 0.682, 0.6731, 0.0625], ["Se", 0.3482, 0.3389, 0.0009], ["Se", 0.3489, 0.3391, 0.1237], ["Mo", 0.8477, 0.0053, 0.0626], ["Se", 0.5152, 0.6721, 0.0011], ["Se", 0.5151, 0.6725, 0.1238], ["Mo", 0.6822, 0.1724, 0.0619], ["Se", 0.3477, 0.838, 0.001], ["Se", 0.3489, 0.8393, 0.1238], ["Mo", 0.8492, 0.5061, 0.0625], ["Se", 0.5148, 0.1717, 0.0006], ["Se", 0.5154, 0.171, 0.123], ["Mo", 0.0149, 0.8407, 0.0636], ["Se", 0.6823, 0.5061, 0.0011], ["Se", 0.6822, 0.506, 0.123], ["Mo", 0.0151, 0.3398, 0.0626], ["Se", 0.6817, 0.0051, 0.0009], ["Se", 0.6811, 0.0059, 0.1237], ["Nb", 0.6858, 0.4372, 0.7896], ["O", 0.3481, 0.0097, 0.6618], ["O", 0.2059, 0.0718, 0.7423], ["Nb", 0.515, 0.145, 0.6903], ["Nb", 0.9661, 0.4158, 0.7501], ["O", 0.2416, 0.724, 0.3543], ["Nb", 0.0421, 0.5963, 0.5908], ["Nb", 0.5778, 0.0637, 0.4255], ["O", 0.8696, 0.871, 0.3982], ["O", 0.7721, 0.9334, 0.5135], ["Nb", 0.7504, 0.2428, 0.5777], ["O", 0.0492, 0.5548, 0.8062], ["Nb", 0.3648, 0.1727, 0.7986], ["O", 0.6588, 0.7641, 0.5814], ["O", 0.4433, 0.0928, 0.4534], ["O", 0.0234, 0.1833, 0.3376], ["Nb", 0.8587, 0.8412, 0.5519], ["O", 0.2663, 0.7788, 0.491], ["O", 0.2535, 0.3885, 0.7169], ["O", 0.938, 0.2667, 0.2418], ["O", 0.0325, 0.5221, 0.3044], ["O", 0.4632, 0.0887, 0.2849], ["O", 0.9241, 0.9964, 0.5978], ["O", 0.661, 0.5862, 0.4037], ["O", 0.6097, 0.4601, 0.6308], ["O", 0.2492, 0.032, 0.8364], ["O", 0.8696, 0.5401, 0.7443], ["O", 0.911, 0.824, 0.7558], ["O", 0.0831, 0.1422, 0.6828], ["O", 0.6462, 0.251, 0.6402], ["O", 0.3513, 0.2777, 0.2947], ["O", 0.9781, 0.6168, 0.6584], ["O", 0.7732, 0.6323, 0.6856], ["O", 0.5577, 0.3524, 0.3475], ["O", 0.5813, 0.0213, 0.695], ["Nb", 0.4601, 0.2253, 0.5016], ["O", 0.4341, 0.3305, 0.5593], ["O", 0.7981, 0.3123, 0.7931], ["O", 0.381, 0.7013, 0.6959], ["O", 0.8649, 0.3576, 0.6929], ["O", 0.51, 0.3214, 0.2168], ["O", 0.129, 0.5147, 0.7163], ["O", 0.6584, 0.7931, 0.6767], ["O", 0.6336, 0.551, 0.7814], ["O", 0.4642, 0.7192, 0.5203], ["O", 0.169, 0.5583, 0.6224], ["O", 0.0407, 0.1085, 0.4308], ["O", 0.1987, 0.4056, 0.3059], ["Nb", 0.9341, 0.1882, 0.4033], ["O", 0.4525, 0.1082, 0.7555], ["O", 0.6334, 0.3445, 0.7209], ["O", 0.8655, 0.3005, 0.523], ["O", 0.8033, 0.4388, 0.4549], ["O", 0.8436, 0.4379, 0.6026], ["O", 0.1288, 0.5331, 0.5298], ["O", 0.4815, 0.8408, 0.6057], ["O", 0.0551, 0.8796, 0.6643], ["Nb", 0.5317, 0.8484, 0.6686], ["Nb", 0.6837, 0.4255, 0.399], ["O", 0.0413, 0.7941, 0.3607], ["Nb", 0.4173, 0.7453, 0.374], ["O", 0.4618, 0.683, 0.3249], ["O", 0.8432, 0.5218, 0.3633], ["Nb", 0.7139, 0.7484, 0.4326], ["Nb", 0.0662, 0.9235, 0.7977], ["O", 0.8039, 0.5158, 0.8494], ["O", 0.1829, 0.0795, 0.3568], ["O", 0.7726, 0.7208, 0.4932], ["Nb", 0.9558, 0.4627, 0.4833], ["O", 0.2772, 0.1891, 0.4845], ["Nb", 0.0173, 0.3504, 0.3018], ["O", 0.1199, 0.808, 0.7551], ["O", 0.9528, 0.5885, 0.5276], ["O", 0.0272, 0.3273, 0.4496], ["O", 0.3366, 0.0348, 0.5415], ["Nb", 0.1339, 0.2183, 0.7486], ["O", 0.9028, 0.3009, 0.3586], ["Nb", 0.0424, 0.1837, 0.6043], ["Nb", 0.0535, 0.6355, 0.3616], ["O", 0.0481, 0.5633, 0.9105], ["Nb", 0.5199, 0.2726, 0.283], ["Nb", 0.2056, 0.0521, 0.6655], ["O", 0.0783, 0.213, 0.5361], ["O", 0.5495, 0.3611, 0.4584], ["O", 0.5718, 0.9826, 0.4917], ["O", 0.0332, 0.0654, 0.8014], ["O", 0.8284, 0.7011, 0.5962], ["O", 0.0556, 0.5717, 0.4244], ["O", 0.0193, 0.7952, 0.851], ["O", 0.3961, 0.2443, 0.6756], ["Nb", 0.2976, 0.6236, 0.4926], ["Nb", 0.2268, 0.2669, 0.3408], ["O", 0.9307, 0.2486, 0.6134], ["Nb", 0.1986, 0.8853, 0.5184], ["O", 0.2911, 0.4452, 0.4968], ["O", 0.578, 0.7872, 0.4206], ["O", 0.6098, 0.2351, 0.5397], ["Nb", 0.3962, 0.3533, 0.6216], ["Nb", 0.6109, 0.9001, 0.5422], ["O", 0.1504, 0.7773, 0.5811], ["O", 0.27, 0.335, 0.4022], ["O", 0.2853, 0.2828, 0.7947], ["Nb", 0.7715, 0.4531, 0.6689], ["O", 0.7121, 0.3626, 0.2766], ["O", 0.2179, 0.1407, 0.6077], ["Nb", 0.2629, 0.5201, 0.671], ["O", 0.2257, 0.362, 0.6222], ["O", 0.1483, 0.9182, 0.4501], ["O", 0.5329, 0.2968, 0.8257], ["O", 0.6572, 0.2342, 0.4002], ["O", 0.104, 0.3685, 0.8812], ["Nb", 0.1793, 0.2728, 0.4757], ["O", 0.4531, 0.5474, 0.6408], ["O", 0.0127, 0.2784, 0.7648], ["O", 0.6903, 0.059, 0.5852], ["O", 0.4941, 0.9465, 0.373], ["Nb", 0.9744, 0.7353, 0.7124], ["Nb", 0.0642, 0.947, 0.3987], ["O", 0.3154, 0.6125, 0.4252], ["Nb", 0.9864, 0.6149, 0.8552], ["Nb", 0.6634, 0.6543, 0.6347], ["O", 0.0325, 0.8926, 0.5324], ["O", 0.7615, 0.0736, 0.4209], ["H", 0.4704, 0.0346, 0.3111], ["H", 0.5884, 0.3934, 0.2007], ["H", 0.9674, 0.2382, 0.2131], ["H", 0.7753, 0.4262, 0.3005], ["H", 0.0675, 0.2741, 0.8881], ["H", 0.7708, 0.2287, 0.8101], ["H", 0.1645, 0.3874, 0.8538], ["H", 0.0695, 0.4907, 0.9051]]}, "definitions": "The barrier for holes is the channel's valence edge less the insulator's, and that for electrons is the insulator's conduction edge less the channel's. By our own rule, the glass's valence edge passes over one filled level for every 20 anions, which in oxides usually puts it 0.2 to 0.7 eV under the highest, and with nitrogen can put it further. Its conduction edge passes over up to as many empty levels that are spread over fewer than ten atoms.", "run_times": ["r²SCAN and HSE06 on the channel in our DFT code, 2 runs (3 to 12 atoms): 10 to 58 s each on 16 vCPUs (AMD EPYC).", "melt, quench and vibrations of the glass with PET-MAD, 6 runs (98 atoms): 1,696 to 1,790 s each on 4 vCPUs (Intel Xeon).", "r²SCAN relaxation of the glass in our DFT code, 6 runs (98 atoms): 217 to 749 s each on 16 vCPUs (AMD EPYC, Intel Xeon).", "levels of the glass in our DFT code, once with HSE06 and twice with dielectric-dependent PBE0, 6 runs (98 atoms): 242 to 459 s each on 16 vCPUs (AMD EPYC).", "melt and quench of the film with PET-MAD, 16 runs (131 atoms): 1,383 to 2,954 s each on 4 vCPUs (AMD EPYC, Intel Xeon).", "relaxation of the sheet on the film with PET-MAD and D3, 16 runs (167 atoms): 237 to 698 s each on 4 vCPUs (AMD EPYC, Intel Xeon).", "r²SCAN+rVV10 relaxation of the stack in our DFT code, 16 runs (167 atoms): 83 to 204 s each on 16 vCPUs (AMD EPYC, Intel Xeon)."]}